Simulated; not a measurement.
{"formula": "Na2ZnV2O7", "space_group": "P-42_1m", "property": "electronic permittivity and Born charges", "method": {"name": "HSE06 perturbation theory, with the ions held, on the structure from r²SCAN", "program": "dft", "known_error": "In our tests of HSE06 on 19 crystals without moments, the electronic permittivity was typically 2% from the measured one, and at worst 35% too low."}, "notes": ["The indices and the reflectance, at normal incidence, hold well below the gap and above the vibrations, and the polarisability is by Clausius and Mossotti's relation. A single permittivity is a mean over directions, and the single index and the reflectance follow from the mean electronic permittivity. The principal indices are listed lowest first, and the birefringence is their spread.", "Tensors have x along a and y in the plane of a and b, and a Born tensor is that of the atom at its site's listed position, with a row for each direction of the field. An element's sites are numbered in the structure's order.", "The remaining notes are on the crystal's structure and ground state.", "In a chromate or an alkali metal's vanadate, the gap in r²SCAN can be too wide, as four were by 15 to 23% in our tests."], "caution": "Some of these results are doubtful; see the notes after them.", "values": {"electronic_permittivity": 2.92, "refractive_index": 1.71, "principal_refractive_indices": [1.623, 1.75, 1.75], "birefringence": 0.127, "reflectance_below_the_gap": 0.068, "electronic_polarisability_Å3_per_formula_unit": 16.0, "electronic_permittivity_tensor": [[3.06, 0, 0], [0, 3.06, 0], [0, 0, 2.63]], "born_charges_e": [{"site": "Na", "mean": 1.16, "tensor": [[1.04, 0.21, -0.1], [0.21, 1.04, -0.1], [0.07, 0.07, 1.41]]}, {"site": "Zn", "mean": 2.25, "tensor": [[2.85, -0.29, 0], [0.29, 2.85, 0], [0, 0, 1.07]]}, {"site": "V", "mean": 3.49, "tensor": [[3.77, 0.11, -0.06], [0.11, 3.77, -0.06], [-0.12, -0.12, 2.93]]}, {"site": "O1", "mean": -2.03, "tensor": [[-2.55, 1.89, 0], [1.89, -2.55, 0], [0, 0, -0.97]]}, {"site": "O2", "mean": -1.29, "tensor": [[-0.74, -0.08, 0.08], [-0.08, -0.74, 0.08], [-0.02, -0.02, -2.39]]}, {"site": "O3", "mean": -1.74, "tensor": [[-1.18, -0.53, -0.13], [-0.66, -3.03, -0.46], [-0.12, -0.39, -1.0]]}]}, "structure": {"cell": {"a": 8.248, "c": 5.062}, "sites": [["Na", "4e", 0.1639, 0.6639, 0.4915], ["Zn", "2a", 0, 0, 0], ["V", "4e", 0.3548, 0.8548, 0.0776], ["O", "2c", 0, 0.5, 0.7975], ["O", "4e", 0.3526, 0.8526, 0.7527], ["O", "8f", 0.0954, 0.171, 0.7924]], "relaxed_in": "r²SCAN", "starting_structure": "a calculated one from the Materials Project"}, "ground_state": {"method": "r²SCAN", "program": "dft", "energy_above_hull_meV_per_atom": 12, "magnetic_order": "none"}, "notes_on_the_results": {"notes": ["The structure's stability wasn't tested in HSE06. In r²SCAN a vibration at Γ is imaginary, at 52i cm⁻¹."]}, "run_times": {"this_property": ["HSE06 single point (24 atoms, 8 k-points): 18 s on 16 vCPUs (AMD EPYC).", "HSE06 DFPT permittivity and Born charges with their ground state (24 atoms, 8 k-points, further k-points of its own for the field's response): 65 s on 16 vCPUs (AMD EPYC).", "Together these used 22 vCPU-minutes."]}}